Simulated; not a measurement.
{"formula": "SrYbZn2O2S2", "space_group": "P3m1", "property": "band gap", "method": {"name": "HSE06, without phonons or spin–orbit coupling, but for the values that name the coupling", "program": "dft", "known_error": "In our tests on two compounds of divalent ytterbium, HSE06's gap without spin–orbit coupling was 0.3 and 0.85 eV narrower than the measured one."}, "notes": ["The change that spin–orbit coupling makes to the gap is from HSE06 made self-consistent with it.", "HSE06 puts ytterbium's filled 4f levels too high, so a gap that starts from them is too narrow, and far too narrow with the coupling.", "The remaining notes are on the crystal's structure and ground state.", "r²SCAN binds trivalent Yb too weakly, by about 0.6 eV for each Yb atom beyond its usual error, and divalent YbCl₂ by 0.4, in our tests against measurement."], "caution": "The crystal's structure or ground state is in some doubt; see the notes after the results.", "structure": {"cell": {"a": 3.829, "c": 11.428}, "sites": [["Sr", "1a", 0, 0, 0], ["Yb", "1b", "1/3", "2/3", 0.5029], ["Zn", "1c", "2/3", "1/3", 0.2779], ["Zn", "1c", "2/3", "1/3", 0.7611], ["O", "1c", "2/3", "1/3", 0.4446], ["O", "1c", "2/3", "1/3", 0.9267], ["S", "1a", 0, 0, 0.6828], ["S", "1b", "1/3", "2/3", 0.2018]], "relaxed_in": "r²SCAN", "starting_structure": "a calculated one from the Open Quantum Materials Database"}, "values": {"band_gap_eV": 0.98, "gap_type": "indirect", "valence_top_at": "K", "conduction_bottom_at": "Γ", "least_direct_gap_eV": 1.12, "least_direct_gap_at": "Γ", "band_gap_with_spin_orbit_eV": 0.42, "least_direct_gap_with_spin_orbit_eV": 0.59}, "ground_state": {"method": "r²SCAN", "program": "dft", "energy_above_hull_meV_per_atom": 104, "band_gap_eV": 0.0, "band_gap_with_spin_orbit_eV": 0.0, "magnetic_order": "none"}, "notes_on_the_results": {"notes": ["The structure was relaxed as a metal's, since r²SCAN leaves it no gap.", "The remaining notes are on the crystal's structure and ground state.", "r²SCAN puts ytterbium's filled 4f states too high, which often closes a gap. In that functional the crystal's electrons nearly fill whole bands, so the real one may well be a semiconductor.", "Spin–orbit coupling takes the ground state's density of states at the Fermi level from 0.23 to 0.00 per eV per atom."]}, "run_times": {"this_property": ["HSE06 single point with band energies (8 atoms, 144 k-points, bands at 6 k-points): 58 s on 16 vCPUs (AMD EPYC).", "HSE06+SOC single point (8 atoms, 144 k-points): 8.4 min on 16 vCPUs (Intel Xeon).", "HSE06+SOC single point with band energies (8 atoms, 144 k-points, bands at 3 k-points): 16 min on 16 vCPUs (Intel Xeon).", "Together these used 6.7 vCPU-hours."]}}